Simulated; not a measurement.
{"formula": "BeZnSn2As4", "space_group": "I-4", "property": "band gap", "method": {"name": "HSE06, without phonons or spin–orbit coupling, but for the values that name the coupling", "program": "dft", "known_error": "In our tests on 150 semiconductors to which it gave 1 to 4 eV, HSE06 missed the measured gap by 0.3 eV on average, and was up to about 1 eV too narrow in ionic ones."}, "notes": ["The change that spin–orbit coupling makes to the gap is from HSE06 made self-consistent with it.", "In our tests on 16 gaps under 4 eV, HSE06 with the coupling was 0.2 eV narrower than measured on average, and it can be 1 eV narrower in an ionic crystal."], "values": {"band_gap_eV": 1.15, "gap_type": "direct", "valence_top_at": "Γ", "conduction_bottom_at": "Γ", "least_direct_gap_eV": 1.15, "band_gap_with_spin_orbit_eV": 1.03, "least_direct_gap_with_spin_orbit_eV": 1.03}, "structure": {"cell": {"a": 5.73, "c": 11.554}, "sites": [["Be", "2a", 0, 0, 0], ["Zn", "2c", 0, 0.5, 0.25], ["Sn", "2b", 0, 0, 0.5], ["Sn", "2d", 0, 0.5, 0.75], ["As", "8g", 0.2119, 0.2363, 0.1197]], "relaxed_in": "r²SCAN", "starting_structure": "a calculated one from the Open Quantum Materials Database"}, "ground_state": {"method": "r²SCAN", "program": "dft", "energy_above_hull_meV_per_atom": 5, "band_gap_eV": 0.8, "band_gap_with_spin_orbit_eV": 0.7, "magnetic_order": "none"}, "run_times": {"this_property": ["HSE06 single point with band energies (8 atoms, 75 k-points, bands at 2 k-points): 55 s on 16 vCPUs (AMD EPYC).", "HSE06 single point (8 atoms, 16 k-points): 13 s on 16 vCPUs (AMD EPYC).", "HSE06+SOC single point (8 atoms, 16 k-points): 35 s on 16 vCPUs (AMD EPYC).", "Together these used 27 vCPU-minutes."]}}